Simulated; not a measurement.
{"formula": "Y5Ge3", "space_group": "P6_3/mcm", "property": "thermal expansion", "method": {"name": "the quasi-harmonic approximation to first order (Grüneisen's relation), by finite displacements in r²SCAN", "program": "The DFT code for the forces and stresses, with our own scripts for the phonons and their sums", "known_error": "In our test of r²SCAN on 24 metals, mostly elements, the mean coefficient near 300 K was typically 10% from the measured one, and nine in ten were within 27%, while along an axis r²SCAN and PBEsol differed by up to 7 × 10⁻⁶/K in seven metals, and by 17 in a layered one."}, "notes": ["The phonons are frozen waves at one special wavevector, in a supercell of 32 atoms, with the crystal pulled and pushed by up to 0.8%.", "The modes and the stiffness are kept as at 0 K, so above 300 K a real crystal's coefficient usually rises further than these do.", "The full quasi-harmonic approximation, which lets the crystal soften as it swells and here, as a simplification, takes each frequency as a straight line in the strain, is no surer than the first order.", "In our test, a finer set of wavevectors typically moved the Grüneisen parameter of a group of modes by under 0.1, but by up to 0.4, and its mean frequency by up to 6%.", "The listed modes are at the volume of 0 K, and their Grüneisen parameters are for pressure from all sides. A single mode's is less sure than a group's, above all at a low frequency.", "In a metal the axes are much less sure than their mean.", "Left out are defects, melting and other changes of phase, and any anharmonicity beyond the modes' shift with strain.", "A mean coefficient is over the directions, and at one temperature unless a range is named. The bulk moduli are Reuss's bound. Those at 0 and 300 K are the static lattice's at those temperatures' volumes, so they have only the softening that comes from swelling. The modes are grouped by frequency, and their Grüneisen parameters are weighted by heat capacity. Those, the thermal pressures and any compliances are at the volume of 0 K with zero-point motion, and the mean coefficient is the thermal pressure over three times the modulus there."], "caution": "Some of these results are doubtful; see the notes after them.", "values": {"mean_linear_expansion_at_300_K_1e-6_per_K": 10.2, "expansion_by_axis_at_300_K_1e-6_per_K": {"a": 8.6, "b": 8.6, "c": 13.6}, "thermal_pressure_by_axis_at_300_K_MPa_per_K": {"a": 2.3, "b": 2.3, "c": 2.2}, "compliances_at_0_K_per_TPa": {"S11 + S12": 5.21, "S13": -1.48, "S33": 9.36}, "mean_linear_expansion_by_temperature_1e-6_per_K": {"100 K": 7.7, "200 K": 9.7, "300 K": 10.2, "400 K": 10.4, "500 K": 10.6, "700 K": 10.7, "1000 K": 10.8, "1300 K": null}, "mean_linear_expansion_from_300_to_1000_K_1e-6_per_K": 10.6, "fully_quasi_harmonic_expansion_at_300_K_1e-6_per_K": 10.7, "electrons_part_of_expansion_1e-6_per_K": 0.1, "mean_gruneisen_parameter_at_300_K": 1.38, "mean_frequency_by_third_of_the_modes_cm-1": {"lowest": 91, "middle": 133, "highest": 182}, "gruneisen_parameter_by_third_of_the_modes": {"lowest": 1.3, "middle": 1.4, "highest": 1.5}, "part_of_mean_expansion_by_third_of_the_modes_1e-6_per_K": {"lowest": 3.2, "middle": 3.4, "highest": 3.6}, "thermal_pressure_at_300_K_MPa_per_K": 2.2, "zero_point_swelling_percent_of_volume": 0.31, "volume_at_300_K_Å3_per_atom": 25.42, "density_at_300_K_g_per_cm3": 5.41, "static_bulk_modulus_GPa": 73, "bulk_modulus_at_0_K_GPa": 72, "bulk_modulus_at_300_K_GPa": 70, "heat_capacity_at_constant_pressure_at_300_K_J_per_K_mol_atoms": 24.7, "specific_heat_at_300_K_J_per_g_K": 0.298, "electrons_part_of_heat_capacity_J_per_K_mol_atoms": 0.4, "calculated_wavevectors": [{"at": "L", "modes_as_cm-1_and_gruneisen_parameter": [[66, 1.5], [66, 1.5], [69, 1.8], [69, 1.8], [77, 1.6], [77, 1.6], [95, 1.2], [95, 1.2], [96, 1.2], [96, 1.2], [102, 0.6], [102, 0.6], [108, 1.0], [108, 1.0], [113, 1.3], [113, 1.3], [114, 1.4], [114, 1.4], [120, 1.3], [120, 1.3], [130, 1.3], [130, 1.3], [133, 1.3], [133, 1.3], [135, 1.7], [135, 1.7], [135, 1.5], [135, 1.5], [138, 1.6], [138, 1.6], [156, 1.1], [156, 1.1], [166, 1.4], [166, 1.4], [169, 1.4], [169, 1.4], [172, 1.4], [172, 1.4], [173, 1.6], [173, 1.6], [183, 1.58], [183, 1.58], [190, 1.7], [190, 1.7], [202, 1.5], [202, 1.5], [202, 1.48], [202, 1.48]]}]}, "measured": ["Measured: density 5.57 g/cm³ (Mn5Si3 type, X-ray diffraction).", "Measured: density 5.4 g/cm³ (hexagonal)."], "structure": {"cell": {"a": 8.497, "c": 6.441}, "sites": [["Y", "4d", "1/3", "2/3", 0], ["Y", "6g", 0.2429, 0, 0.25], ["Ge", "6g", 0.607, 0, 0.25]], "relaxed_in": "r²SCAN", "starting_structure": "a calculated one from the Materials Project"}, "ground_state": {"method": "r²SCAN", "program": "dft", "energy_above_hull_meV_per_atom": 0, "magnetic_order": "none"}, "notes_on_the_results": {"notes": ["The wavevectors were chosen by the learned potentials PET-OMAD and PET-MAD, which give 10.3 and 11.6 × 10⁻⁶/K for the mean coefficient at 300 K, on structures that the potentials relaxed and DFT didn't. In our tests such a set typically missed a denser one's mean coefficient by 1%, and one time in ten by 4%, and an axis by three times as much.", "By 1300 K its length along an axis has changed by over 1.7%, beyond which this first-order theory isn't trusted. At face value, and if the crystal stays solid, its mean coefficient is 11.0 × 10⁻⁶/K at 1300 K, which isn't counted as a result.", "No mode at these wavevectors has a negative Grüneisen parameter.", "In DFT the crystal has no imaginary mode at the wavevectors that were calculated for these numbers, near the volume that zero-point motion gives it. The electrons are smeared by 0.25 eV, which can hide an instability that comes from states near the Fermi level. The crystal is stable throughout the zone in the learned potentials PET-OMAD, PET-MAD and PET-OMat, on structures that the potentials relaxed and DFT didn't.", "A separate calculation of its harmonic spectrum, by frozen waves, found no imaginary mode at its own wavevectors."]}, "run_times": {"this_property": ["The learned potential PET-OMAD, relaxation, and quasi-harmonic phonons in supercells (16-atom unit cell): 1.8 min on 4 vCPUs (AMD EPYC).", "The learned potential PET-MAD, relaxation, and quasi-harmonic phonons in supercells (16-atom unit cell): 2.0 min on 4 vCPUs (AMD EPYC).", "The learned potential PET-OMat, relaxation, and quasi-harmonic phonons in supercells (16-atom unit cell): 1.8 min on 4 vCPUs (AMD EPYC).", "r²SCAN single point, 14 runs (16 atoms, 150 k-points): 25 to 29 s each on 4 vCPUs (AMD EPYC), summing to 6.1 min.", "r²SCAN single point, 28 runs (32 atoms, 48 k-points): 34 to 53 s each on 16 vCPUs (AMD EPYC), summing to 19 min.", "Together these used 5.9 vCPU-hours."]}}